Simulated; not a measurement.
{"formula": "LiSnF3", "space_group": "R3m", "property": "Mössbauer parameters", "of": {"nucleus": "119Sn"}, "method": {"name": "r²SCAN", "program": "dft", "known_error": "In our tests its isomer shifts missed 27 measured ones by 0.12 mm/s on average, and its splittings were typically a quarter off, and too large for tin(II)."}, "notes": ["The parameters are for atoms at rest. Velocities are for the γ ray of 23.87 keV. The splitting has the sign of eQVzz, for the excited level's tabulated quadrupole moment Q of −132 mb (Stone, IAEA, INDC(NDS)-0833, 2021).", "The isomer shift is against CaSnO₃ or SnO₂, from the density at the nucleus by a straight line that is fitted to the measured shifts of 27 sites. How well it ranks similar crystals hasn't been tested.", "Spin–orbit coupling is left out, which can move the gradients at and beside Sn. In our tests it moved some heavy elements' by next to nothing, and Bi's in Bi₂Se₃ by over half.", "The remaining notes are on the crystal's structure and ground state.", "The gap of a halide in r²SCAN is typically 25 to 35% too narrow, by our tests."], "structure": {"cell": {"a": 5.704, "c": 7.127}, "sites": [["Li", "3a", 0, 0, 0], ["Sn", "3a", 0, 0, 0.4281], ["F", "9b", 0.1775, 0.8225, 0.8887]], "relaxed_in": "r²SCAN", "starting_structure": "a calculated one, made by putting other elements into a structure from the Materials Project or the Crystallography Open Database and relaxing it with the learned potential PET-OMat"}, "values": {"sites": {"Sn": {"isomer_shift_mm_per_s": 3.63, "quadrupole_splitting_mm_per_s": 2.12, "Vzz_1e21_V_per_m2": -25.6, "asymmetry": 0, "Vzz_axis": "along c"}}}, "ground_state": {"method": "r²SCAN", "program": "dft", "energy_above_hull_meV_per_atom": 17, "magnetic_order": "none"}, "notes_on_the_results": {"notes": ["By Löwdin's projections, Sn's valence shell holds 1.74 s and 1.11 p electrons, of which the p orbital along the axis of Vzz holds 0.52 electrons, and the two across it 0.29 each on average. These counts move charge from anions to cations, so they compare only between sites with like neighbours, and to about 0.03 electron. In our tests such counts followed large changes of a gradient, but not always those of about 10%. In a few test crystals an s electron was worth about +3.6 mm/s of shift, and a p electron −0.4."]}, "run_times": {"this_property": ["r²SCAN single point with electric field gradients (5 atoms, 9×9×9 k-mesh): 9 s on 4 vCPUs (Intel Xeon).", "r²SCAN single point (5 atoms, 9×9×9 k-mesh): 10 s on 4 vCPUs (Intel Xeon).", "Together these used 76 vCPU-seconds."]}}